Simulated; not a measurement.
{"formula": "Ba2RhGa2", "space_group": "C2/m", "property": "electric field gradients and quadrupole couplings", "method": {"name": "r²SCAN", "program": "dft", "known_error": "In our tests on 74 crystals, 83 quadrupole couplings of various elements lay typically 10% from the measured ones, and within 25% four times in five, though small ones can be far off."}, "notes": ["The gradients are for atoms at rest. Vzz is the tensor's principal value of largest size. A coupling is the size of eQVzz/h, for the isotope's tabulated quadrupole moment Q (Stone, IAEA, INDC(NDS)-0833, 2021). A site's number counts its element's sites in the structure's order."], "caution": "Some of these results are doubtful; see the notes after them.", "structure": {"cell": {"a": 12.779, "b": 4.343, "c": 11.741, "beta": 117.88}, "sites": [["Ba", "4i", 0.0079, 0, 0.1586], ["Ba", "4i", 0.1916, 0, 0.6179], ["Rh", "4i", 0.3025, 0, 0.1637], ["Ga", "4i", 0.2935, 0, 0.9427], ["Ga", "4i", 0.4986, 0, 0.6246]], "relaxed_in": "r²SCAN", "starting_structure": "a calculated one from the Alexandria database"}, "values": {"sites": {"Ba1": {"Vzz_1e21_V_per_m2": -7.25, "asymmetry": 0.8, "isotope": "137Ba", "quadrupole_coupling_size_MHz": 41.4, "highest_NQR_line_MHz": 22.8}, "Ba2": {"Vzz_1e21_V_per_m2": -6.47, "asymmetry": 0.39, "isotope": "137Ba", "quadrupole_coupling_size_MHz": 36.9, "highest_NQR_line_MHz": 18.9}, "Rh": {"Vzz_1e21_V_per_m2": -4.96, "asymmetry": 0.09}, "Ga1": {"Vzz_1e21_V_per_m2": 4.59, "asymmetry": 0.77, "Vzz_axis": "at 70° to its shortest bond (to Rh)", "isotope": "69Ga", "quadrupole_coupling_size_MHz": 19.0, "highest_NQR_line_MHz": 10.4}, "Ga2": {"Vzz_1e21_V_per_m2": 7.51, "asymmetry": 0.87, "Vzz_axis": "along b", "isotope": "69Ga", "quadrupole_coupling_size_MHz": 31.0, "highest_NQR_line_MHz": 17.4}}}, "ground_state": {"method": "r²SCAN", "program": "dft", "energy_above_hull_meV_per_atom": 84, "magnetic_order": "none"}, "notes_on_the_results": {"notes": ["By Löwdin's projections, Ga1's p orbital along the axis of Vzz holds 0.66 electrons, and the two across it 0.67 each on average; Ga2's p orbital along the axis of Vzz holds 0.62 electrons, and the two across it 0.75 each on average. These counts move charge from anions to cations, so they compare only between sites with like neighbours, and to about 0.03 electron. In our tests an imbalance of under 0.2 electron followed the gradient poorly.", "At Ba1, Ba2 and Rh, a coarser mesh of k-points may change the gradient by up to a quarter, or by 0.04 × 10²¹ V/m² where it is small.", "Where the asymmetry is near 1, Vzz's sign and axis say little."]}, "run_times": {"this_property": ["r²SCAN single point with electric field gradients, 2 runs (10 atoms): 22 s (675 k-points) and 46 s (1,600 k-points) on 16 vCPUs (AMD EPYC).", "r²SCAN single point (10 atoms, 384 k-points): 21 s on 16 vCPUs (AMD EPYC).", "Together these used 24 vCPU-minutes."]}}